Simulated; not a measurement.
{"formula": "Cs2PuI4Br2", "space_group": "C2/m", "property": "effective masses", "method": {"name": "r²SCAN+rVV10 without spin–orbit coupling or phonons, as the bare bands' conductivity masses, averaged over each edge's carriers at 300 K", "program": "The DFT code and BoltzTraP2 26.3.1", "known_error": "We have no test on magnets or on bands as narrow as its electrons', whose masses depend strongly on the functional, and whose real carriers often hop as small polarons."}, "notes": ["A carrier's mass is the harmonic mean over directions.", "The distance to the next band is the least at one k-point, among the states within 0.1 eV of the edge.", "The moments are held in their order, which a real crystal may have lost at 300 K. Another order, even of nearly the same energy, can halve or double a heavy mass.", "Values are capped at 50 mₑ. A heavier mass is only rough, and the interpolation's noise can make it far too light.", "In reality an actinide's 5f bands are much changed by spin–orbit coupling and by correlation, which are left out, so the figures for any edge that is made of them are only a rough guide.", "The remaining notes are on the crystal's structure and ground state.", "A partly filled 5f shell has several states in r²SCAN, and a calculation can end in one that is up to 0.1 eV per atom above the lowest, with another gap and another ranking of the magnetic orders.", "r²SCAN puts the filled 5f levels of plutonium too high and the empty ones too low, so the real gap may be much wider than r²SCAN's, as it was by 1.5 to 2 eV in our tests of three dioxides.", "r²SCAN+rVV10 can choose the wrong magnetic order, or give one to a crystal that really has none."], "caution": "Some of these results are doubtful; see the notes after them.", "structure": {"cell": {"a": 13.679, "b": 8.199, "c": 6.826, "beta": 96.02}, "sites": [["Cs", "4i", 0.3411, 0, 0.7214], ["Pu", "2a", 0, 0, 0], ["I", "8j", 0.0988, 0.2553, 0.7764], ["Br", "4i", 0.1551, 0, 0.2868]], "relaxed_in": "r²SCAN+rVV10", "starting_structure": "a calculated one from the Alexandria database"}, "values": {"electron_mass_mₑ": 16, "electron_masses_by_direction_mₑ": {"along c": 5.6, "normal to the bc plane": "over 50", "along b": "over 50"}, "electron_density_of_states_mass_mₑ": 10, "effective_density_of_conduction_states_at_300_K_per_cm3": 8e+20, "distance_to_the_next_conduction_band_of_its_spin_eV": 0.1, "hole_mass_mₑ": 2.6, "hole_masses_by_direction_mₑ": {"along b": 1.1, "at 17° from c": 6.0, "at 17° from the normal to the bc plane": 22}, "hole_density_of_states_mass_mₑ": 6.7, "effective_density_of_valence_states_at_300_K_per_cm3": 4.3e+20, "distance_to_the_next_valence_band_of_its_spin_eV": 0.01}, "ground_state": {"method": "r²SCAN+rVV10", "program": "dft", "energy_above_hull_meV_per_atom": 6, "magnetic_order": "antiferromagnetic"}, "notes_on_the_results": {"notes": ["Electrons: 5.63 mₑ along c, 300 normal to the bc plane and 800 along b, with a harmonic mean of 16.5. Their density-of-states mass, with all bands and valleys, is 10.1 mₑ. At the edge's own wavevector, the next band of its spin lies 0.28 eV higher. Among the states within 0.1 eV of the edge, that vertical distance falls to about 0.10 eV.", "The gap of these bands, 0.74 eV, is well under HSE06's, 1.51, so their edges may be other states than the real ones, or have other shapes.", "The magnetic cell is twice as large as the crystal's primitive cell. That folds the bands, so the next band can be the same one, brought from another wavevector.", "The remaining notes are on the crystal's structure and ground state.", "The ground state's moments on plutonium are the spins alone, without the orbital moments that spin–orbit coupling brings. The real moments on plutonium, and their order, may be quite different, or they may vanish."]}, "run_times": {"this_property": ["r²SCAN+rVV10 single point with band energies, 7 runs (18 atoms, 72 k-points, spin-polarised): from 12 min (bands at 42 k-points) to 21 min (bands at 320 k-points) on 16 vCPUs (Intel Xeon), summing to 2.1 h.", "BoltzTraP2, band interpolation and Boltzmann transport (18 atoms, 24 bands, 661 irreducible k-points): 25 s on 4 vCPUs (AMD EPYC).", "Together these used 33 vCPU-hours."]}}